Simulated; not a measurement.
{"formula": "CaCo5P3", "space_group": "Cmcm", "property": "magnetic moments under pressure", "method": {"name": "r²SCAN, from cells of slightly less and more volume with the shape and atoms relaxed, at 0 K", "program": "dft", "known_error": "In our tests of r²SCAN on three strongly magnetic metals, the net moment's fall with pressure was within 12% of the measured one in two of them, but three times too small in YFe₂, and in 29 crystals whose d ln m/d ln V was 1 or more, another meta-GGA found no magnetic order in half, and typically differed by a factor of two in the rest."}, "notes": ["The remaining notes are on the crystal's structure and ground state.", "r²SCAN puts the magnetic metals Cr, Fe and Co too low in energy beside many of their compounds, so one that has been made can seem unstable, most of all where that element is among its competing phases.", "r²SCAN can give a metal moments that are too large, or that the real one lacks, and can choose the wrong order."], "values": {"log_moment_slope_with_log_volume": 2.1, "hydrostatic_bulk_modulus_GPa": 174}, "structure": {"cell": {"a": 3.543, "b": 11.465, "c": 11.234}, "sites": [["Ca", "4c", 0, 0.1599, 0.25], ["Co", "4a", 0, 0, 0], ["Co", "8f", 0, 0.1976, 0.5672], ["Co", "8f", 0, 0.4479, 0.1472], ["P", "4c", 0, 0.8781, 0.25], ["P", "8f", 0, 0.3811, 0.5393]], "relaxed_in": "r²SCAN", "starting_structure": "a calculated one from the Alexandria database"}, "ground_state": {"method": "r²SCAN", "program": "dft", "energy_above_hull_meV_per_atom": 31, "magnetic_order": "antiferromagnetic"}, "notes_on_the_results": {"notes": ["With 2% less and more volume (steps of 0.02 in ln V), and the shape and atoms relaxed, in the same magnetic order, the pressure changes by +3.65 and −3.31 GPa, which is a bulk modulus of 174 GPa. Each 1% of volume changes a by 0.32%, b by 0.34% and c by 0.34%.", "The integral of the spin density's size, which is 0.36 μB per atom, changes by −4.22% when squeezed and by +4.18% when stretched, so d ln m/d ln V is 2.10."]}, "run_times": {"this_property": ["r²SCAN relaxation in a fixed cell, 7 runs (36 atoms, 224 k-points, spin-polarised): from 2.5 min (3 steps) to 4.9 min (4 steps) on 16 vCPUs (Intel Xeon), summing to 26 min."]}}